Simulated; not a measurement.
{"formula": "SrAs3", "space_group": "C2/m", "property": "shifts of the vibrations at Γ with pressure", "method": {"name": "harmonic modes at Γ, from force constants by displacements in r²SCAN+rVV10, in cells with 2% less and more volume, with the shape and atoms relaxed", "program": "The DFT code, with our own scripts for the modes and their slopes", "known_error": "In our only test on a metal, Sb, the slope was nearly twice the measured one, while in 14 insulators without moments, half of 62 measured slopes, all under 10 cm⁻¹ per GPa, were met within 0.4."}, "notes": ["A Grüneisen parameter is −d ln ν/d ln V, and a slope is that times the frequency over the bulk modulus, both at zero pressure and 0 K.", "Under 50 cm⁻¹ neither a Grüneisen parameter nor a slope counts as a value, since a small error in the forces can change them much.", "In our tests, two codes' Grüneisen parameters differed by up to 0.15 for lines above 170 cm⁻¹, and mostly by up to 0.4 for those from 90 to 150, and none under 90 was compared. For a line near 90 cm⁻¹ that pressure softens fast, they were −5.9 and −4.4.", "In our tests on 20 non-magnetic metals in r²SCAN, 1.5 times the k-points along each axis changed the highest line's Grüneisen parameter by 3% or less in 18, and by 10 and 14% in the other two.", "The cell's angles change too, so the axes' changes needn't add up to the volume's.", "The k-points can move a metal's low modes far: in our tests a denser mesh raised one by half in one metal, and made a large imaginary one real in another."], "caution": "Some of these results are doubtful; see the notes after them.", "values": {"highest_mode_slope_cm-1_per_GPa": 3.1, "highest_mode_gruneisen_parameter": 0.56, "least_gruneisen_parameter_of_modes_from_50_cm-1": -0.3, "modes": [{"frequency_cm-1": 50, "symmetry": "Au", "allowed_in": "infrared", "gruneisen_parameter": null, "slope_cm-1_per_GPa": null, "kinetic_energy_and_motion": "As 75%, Sr 25%"}, {"frequency_cm-1": 61, "symmetry": "Bg", "allowed_in": "Raman", "gruneisen_parameter": 1.7, "slope_cm-1_per_GPa": 2.3, "kinetic_energy_and_motion": "As 51%, Sr 49%"}, {"frequency_cm-1": 84, "symmetry": "Bu", "allowed_in": "infrared", "gruneisen_parameter": 1.1, "slope_cm-1_per_GPa": 2.0, "kinetic_energy_and_motion": "As 67%, Sr 33%"}, {"frequency_cm-1": 95, "symmetry": "Ag", "allowed_in": "Raman", "gruneisen_parameter": 2.3, "slope_cm-1_per_GPa": 4.8, "kinetic_energy_and_motion": "Sr 75%, As 25%"}, {"frequency_cm-1": 98, "symmetry": "Au", "allowed_in": "infrared", "gruneisen_parameter": 1.8, "slope_cm-1_per_GPa": 3.8, "kinetic_energy_and_motion": "As 94%"}, {"frequency_cm-1": 102, "symmetry": "Bg", "allowed_in": "Raman", "gruneisen_parameter": -0.3, "slope_cm-1_per_GPa": -0.7, "kinetic_energy_and_motion": "As 98%"}, {"frequency_cm-1": 107, "symmetry": "Bu", "allowed_in": "infrared", "gruneisen_parameter": 2.4, "slope_cm-1_per_GPa": 5.6, "kinetic_energy_and_motion": "Sr 58%, As 42%"}, {"frequency_cm-1": 107, "symmetry": "Ag", "allowed_in": "Raman", "gruneisen_parameter": 1.3, "slope_cm-1_per_GPa": 3.1, "kinetic_energy_and_motion": "Sr 79%, As 21%"}, {"frequency_cm-1": 117, "symmetry": "Bu", "allowed_in": "infrared", "gruneisen_parameter": 0.9, "slope_cm-1_per_GPa": 2.5, "kinetic_energy_and_motion": "As 92%"}, {"frequency_cm-1": 148, "symmetry": "Ag", "allowed_in": "Raman", "gruneisen_parameter": 0.6, "slope_cm-1_per_GPa": 1.8, "kinetic_energy_and_motion": "As 87%"}, {"frequency_cm-1": 150, "symmetry": "Au", "allowed_in": "infrared", "gruneisen_parameter": 1.7, "slope_cm-1_per_GPa": 5.7, "kinetic_energy_and_motion": "As 59%, Sr 41%"}, {"frequency_cm-1": 153, "symmetry": "Bg", "allowed_in": "Raman", "gruneisen_parameter": 1.2, "slope_cm-1_per_GPa": 4.2, "kinetic_energy_and_motion": "As 54%, Sr 46%"}, {"frequency_cm-1": 167, "symmetry": "Bu", "allowed_in": "infrared", "gruneisen_parameter": 1.5, "slope_cm-1_per_GPa": 5.7, "kinetic_energy_and_motion": "As 55%, Sr 45%"}, {"frequency_cm-1": 170, "symmetry": "Ag", "allowed_in": "Raman", "gruneisen_parameter": 0.82, "slope_cm-1_per_GPa": 3.1, "kinetic_energy_and_motion": "As 74%, Sr 26%"}, {"frequency_cm-1": 209, "symmetry": "Ag", "allowed_in": "Raman", "gruneisen_parameter": 0.44, "slope_cm-1_per_GPa": 2.0, "kinetic_energy_and_motion": "As 98%; stretches As–As"}, {"frequency_cm-1": 222, "symmetry": "Bu", "allowed_in": "infrared", "gruneisen_parameter": 0.52, "slope_cm-1_per_GPa": 2.6, "kinetic_energy_and_motion": "As 100%; stretches As–As"}, {"frequency_cm-1": 234, "symmetry": "Bg", "allowed_in": "Raman", "gruneisen_parameter": 0.37, "slope_cm-1_per_GPa": 1.9, "kinetic_energy_and_motion": "As 99%; stretches As–As"}, {"frequency_cm-1": 235, "symmetry": "Au", "allowed_in": "infrared", "gruneisen_parameter": 0.58, "slope_cm-1_per_GPa": 3.0, "kinetic_energy_and_motion": "As 100%; stretches As–As"}, {"frequency_cm-1": 237, "symmetry": "Ag", "allowed_in": "Raman", "gruneisen_parameter": 0.59, "slope_cm-1_per_GPa": 3.1, "kinetic_energy_and_motion": "As 100%; stretches As–As"}, {"frequency_cm-1": 245, "symmetry": "Bg", "allowed_in": "Raman", "gruneisen_parameter": 0.64, "slope_cm-1_per_GPa": 3.5, "kinetic_energy_and_motion": "As 99%; stretches As–As"}, {"frequency_cm-1": 251, "symmetry": "Ag", "allowed_in": "Raman", "gruneisen_parameter": 0.56, "slope_cm-1_per_GPa": 3.1, "kinetic_energy_and_motion": "As 97%; stretches As–As"}], "bulk_modulus_GPa": 45, "percent_change_of_axes_for_1_percent_of_volume": {"a": 0.26, "b": 0.32, "c": 0.43}}, "structure": {"cell": {"a": 9.61, "b": 7.674, "c": 5.88, "beta": 112.77}, "sites": [["Sr", "4i", 0.1634, 0, 0.3344], ["As", "4i", 0.4962, 0, 0.7873], ["As", "8j", 0.1387, 0.2324, 0.8059]], "relaxed_in": "r²SCAN+rVV10", "starting_structure": "a calculated one from the Materials Project"}, "ground_state": {"method": "r²SCAN+rVV10", "program": "dft", "energy_above_hull_meV_per_atom": 0, "magnetic_order": "none"}, "notes_on_the_results": {"notes": ["If it's really a metal, free electrons largely hide the infrared lines.", "A separate calculation of its harmonic spectrum, by frozen waves, found no imaginary mode at its own wavevectors."]}, "run_times": {"this_property": ["r²SCAN+rVV10 relaxation in a fixed cell, 7 runs (8 atoms, 500 k-points): from 12 s (1 step) to 48 s (4 steps) on 16 vCPUs, summing to 3.4 min.", "r²SCAN+rVV10 finite-difference Γ-point phonons with their ground state, 3 runs (8 atoms, 500 k-points): 5.3 to 6.6 min each on 16 vCPUs, summing to 17 min.", "Together these used 5.6 vCPU-hours."]}}